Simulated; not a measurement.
{"formula": "SrGe2O5", "space_group": "Cmce", "property": "electronic permittivity and Born charges", "method": {"name": "HSE06 perturbation theory, with the ions held, on the structure from r²SCAN", "program": "dft", "known_error": "In our tests of HSE06 on 19 crystals without moments, the electronic permittivity was typically 2% from the measured one, and at worst 35% too low."}, "notes": ["The indices and the reflectance, at normal incidence, hold well below the gap and above the vibrations, and the polarisability is by Clausius and Mossotti's relation. A single permittivity is a mean over directions, and the single index and the reflectance follow from the mean electronic permittivity. The principal indices are listed lowest first, and the birefringence is their spread.", "Tensors have x along a and y in the plane of a and b, and a Born tensor is that of the atom at its site's listed position, with a row for each direction of the field. An element's sites are numbered in the structure's order.", "The structure's stability wasn't tested in HSE06.", "The remaining notes are on the crystal's structure and ground state.", "The gap in r²SCAN is typically 20 to 30% too narrow, by our tests."], "structure": {"cell": {"a": 5.463, "b": 9.726, "c": 13.768}, "sites": [["Sr", "8f", 0, 0.162, 0.0833], ["Ge", "8f", 0, 0.0052, 0.6365], ["Ge", "8f", 0, 0.1735, 0.8214], ["O", "8e", 0.25, 0.2501, 0.25], ["O", "8f", 0, 0.0046, 0.7623], ["O", "8f", 0, 0.1672, 0.4059], ["O", "16g", 0.2419, 0.0935, 0.9126]], "relaxed_in": "r²SCAN", "starting_structure": "a calculated one from the Open Quantum Materials Database"}, "values": {"electronic_permittivity": 3.48, "refractive_index": 1.87, "principal_refractive_indices": [1.821, 1.884, 1.894], "birefringence": 0.072, "reflectance_below_the_gap": 0.091, "electronic_polarisability_Å3_per_formula_unit": 9.89, "electronic_permittivity_tensor": [[3.59, 0, 0], [0, 3.55, 0], [0, 0, 3.32]], "born_charges_e": [{"site": "Sr", "mean": 2.68, "tensor": [[2.59, 0, 0], [0, 2.63, 0.03], [0, -0.01, 2.83]]}, {"site": "Ge1", "mean": 3.31, "tensor": [[3.48, 0, 0], [0, 3.54, 0.22], [0, -0.02, 2.91]]}, {"site": "Ge2", "mean": 3.97, "tensor": [[4.51, 0, 0], [0, 4.04, 0.14], [0, 0.12, 3.37]]}, {"site": "O1", "mean": -1.97, "tensor": [[-2.44, 0, 0.44], [0, -1.64, 0], [0.38, 0, -1.83]]}, {"site": "O2", "mean": -1.78, "tensor": [[-1.45, 0, 0], [0, -1.84, -0.23], [0, -0.25, -2.06]]}, {"site": "O3", "mean": -2.08, "tensor": [[-1.7, 0, 0], [0, -2.91, 0.15], [0, 0.14, -1.62]]}, {"site": "O4", "mean": -2.07, "tensor": [[-2.49, 0.49, -0.02], [0.45, -1.92, 0.07], [-0.06, 0.04, -1.8]]}]}, "ground_state": {"method": "r²SCAN", "program": "dft", "energy_above_hull_meV_per_atom": 19, "magnetic_order": "none"}, "notes_on_the_results": {"notes": ["The remaining notes are on the crystal's structure and ground state.", "Another structure of this formula, one built by analogy in space group P-1, lies 9 meV per atom below the crystal."]}, "run_times": {"this_property": ["HSE06 single point (32 atoms, 16 k-points): 16 s on 16 vCPUs (AMD EPYC).", "HSE06 DFPT permittivity and Born charges with their ground state (32 atoms, 16 k-points): 11 min on 32 vCPUs (Intel Xeon).", "Together these used 5.7 vCPU-hours."]}}